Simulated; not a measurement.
{"formula": "ScSbO3", "space_group": "R3m", "property": "Raman spectrum", "method": {"name": "harmonic modes at Γ, from force constants, Born charges and Raman tensors by perturbation theory in r²SCAN, with Placzek's formula for a powder's areas at 532 nm and 300 K, off resonance", "program": "The DFT code, with our own scripts for the modes, their symmetries and their areas", "known_error": "In our tests on 40 insulators, half of 110 measured Raman lines were met within 1.4%, and nine in ten within 7%; the line of largest area was the one that is measured strongest in 8 of 10 crystals (whose spectra we took from memory), and no efficiency was set against a measured one."}, "notes": ["Strongest means of largest area. Widths aren't calculated, and a narrow line may stand taller.", "Only a few kinds of bond are examined in naming a mode's motion, so it may also stretch others.", "Stability away from Γ wasn't calculated.", "The values leave out spin–orbit coupling.", "The remaining notes are on the crystal's structure and ground state.", "The gap in r²SCAN is typically 20 to 30% too narrow, by our tests."], "caution": "Some of these results are doubtful; see the notes after them.", "structure": {"cell": {"a": 5.857, "c": 7.466}, "sites": [["Sc", "3a", 0, 0, 0], ["Sb", "3a", 0, 0, 0.3939], ["O", "9b", 0.182, 0.818, 0.8879]], "relaxed_in": "r²SCAN", "starting_structure": "a calculated one from the Alexandria database"}, "values": {"lines_allowed_by_symmetry": 7, "strongest_line_cm-1": 429, "strongest_line_percent_of_area": 21, "strongest_line_efficiency_1e-9_per_cm_per_sr": 190, "total_efficiency_1e-9_per_cm_per_sr": 910, "lines": [{"frequency_cm-1": 197, "symmetry": "E", "area_percent_of_strongest": 73, "kinetic_energy_and_motion": "Sb 36%, O 33%, Sc 31%"}, {"frequency_cm-1": 270, "symmetry": "A1", "area_percent_of_strongest": 92, "kinetic_energy_and_motion": "Sc 68%, Sb 28%"}, {"frequency_cm-1": 295, "symmetry": "E", "area_percent_of_strongest": 22, "kinetic_energy_and_motion": "O 61%, Sc 39%"}, {"frequency_cm-1": 429, "symmetry": "A1", "area_percent_of_strongest": 100, "kinetic_energy_and_motion": "O 78%; stretches Sc–O"}, {"frequency_cm-1": 448, "symmetry": "E", "area_percent_of_strongest": 65, "kinetic_energy_and_motion": "O 91%; stretches Sc–O"}, {"frequency_cm-1": 523, "symmetry": "E", "area_percent_of_strongest": 41, "kinetic_energy_and_motion": "O 93%; stretches Sc–O and Sb–O"}, {"frequency_cm-1": 669, "symmetry": "A1", "area_percent_of_strongest": 80, "kinetic_energy_and_motion": "O 97%; stretches Sc–O and Sb–O"}], "optical_modes_by_where_symmetry_allows_them": {"Raman and infrared": "3A1 + 4E", "neither Raman nor infrared": "A2"}, "mean_electronic_permittivity": 4.36}, "ground_state": {"method": "r²SCAN", "program": "dft", "energy_above_hull_meV_per_atom": 67, "magnetic_order": "none"}, "notes_on_the_results": {"notes": ["The line at 270 cm⁻¹ is 92% as strong as the strongest, so a small error could make them change places.", "In the vibration at 429 cm⁻¹, with the largest move of an atom taken as 0.1 Å, the first-order changes of length include +0.07 Å for Sb–O (2.00 Å long) and −0.11 to +0.07 Å for Sc–O (2.03 to 2.25 Å long, and changing most at 2.25).", "Polar modes are given at their transverse frequencies, with only the Raman area that is scattered within about 15 cm⁻¹ of those. Their longitudinal and oblique waves scatter at other frequencies, up to 705 cm⁻¹, and are left out of the lines, the total and the shares."]}, "run_times": {"this_property": ["r²SCAN DFPT Γ-point phonons, permittivity and Born charges with their ground state (5 atoms, 112 k-points, further k-points of its own for the field's response): 30 s on 4 vCPUs (Intel Xeon).", "r²SCAN DFPT Raman tensors and χ⁽²⁾ with their ground state (5 atoms, 4×4×4 k-mesh, 6×6×6 k-mesh for the density and further k-points of its own for the field's response): 19 s on 16 vCPUs (Intel Xeon).", "Together these used 7.1 vCPU-minutes."]}}